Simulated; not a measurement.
{"property": "migration barrier, by several methods", "host": "ZrO2", "host_structure": "monoclinic", "defect": "interstitial Fe", "charge": 3, "unpaired_electrons": 3, "definition": "The highest point of the lowest path that was found on which the guest can travel without end in at least one direction, counted from the defect's lowest form (a form is a relaxed local minimum), at a fixed charge and spin. As for diffusion in equilibrium, the path needn't pass through that form, though a guest that starts there has to get out of it first. The guest may take a host atom's site while that atom stays beside it (within 3.3 Å for the lowest form, unless the path has a lower one, and about 4.7 Å on the way, or 0.3 Å more in the larger cell). It leaves out the energy to form the defect, and any trapping at others. That path is r²SCAN's, for travel along [1 0 1]. A rough first look in r²SCAN tried the charges +3, +2, +1 and 0. This one was taken as the lowest of those over part of the gap. It needn't be the stable one at a given Fermi level.", "in_every_method": "The structures are r²SCAN's, in fixed supercells on the host's r²SCAN lattice, and the other methods' values are at those. A method shares the doubts of those that it builds on. There is no zero-point, thermal or spin–orbit term, and the two functionals have no added dispersion term. The number of unpaired electrons is held. A charged cell has a uniform background, and no correction, which would nearly cancel in a barrier.", "check_against_measurements": "The only measured barriers of interstitials in oxides were of H, Li and He in TiO₂, SnO₂ and In₂O₃. The methods agreed far better with each other than with those. The search can miss a lower form or path, which no later method would mend, and a measured barrier can include trapping or be along a harder direction.", "methods": [{"method": "r²SCAN", "program": "dft", "how": "Plane-wave PAW DFT, on the host's r²SCAN lattice, with the supercell fixed and all atoms free. Forms were relaxed from many starts and joined by climbing-image elastic bands, in r²SCAN at 420 eV, in 96 sites with one mean-value k-point. The search then went on from its low forms and hops in 240 sites with the Γ point. In all it took 326 relaxations and 226 bands in r²SCAN. r²SCAN's barrier is from single points on the deciding structures, at 520 eV with one mean-value k-point. Those runs were made earlier, and aren't among the times below.", "known_error": "It missed 5 measured barriers in oxides by 0.42 eV on average (at worst 1.16 too low).", "doubts": ["Some of these results are doubtful; see the notes after them."], "barrier_eV": 3.16, "notes_on_the_results": {"doubts": ["If the spin changes on the way, to 5 unpaired electrons, the barrier in r²SCAN could be as low as 2.87 eV. The crossing between the spins wasn't calculated.", "If the spin changes on the way, to 5 unpaired electrons, the barrier in HSE06 could be as low as 2.59 eV. The crossing between the spins wasn't calculated. That was in the earlier runs, in which HSE06 also relaxed the structures."]}}, {"method": "HSE06", "program": "dft", "how": "r²SCAN's value, plus the change from r²SCAN to HSE06 in self-consistent single points, in 96 sites at 520 eV with one mean-value k-point.", "known_error": "It missed 5 measured barriers in oxides by 0.44 eV on average (at worst 1.17 too low).", "barrier_eV": 2.95}, {"method": "RPA+ on r²SCAN's orbitals", "program": "dft", "how": "r²SCAN's value, plus the change from r²SCAN to exact exchange with random-phase correlation and a local short-range correction, evaluated once on r²SCAN's orbitals. That is for the whole cell of 96 sites at 500 eV, without the cores' correlation, at the one k-point (½, ½, 0).", "known_error": "It missed 5 measured barriers in oxides by 0.47 eV on average (at worst 1.16 too low). Another k-point moved its change by up to 0.24 eV in a test with a small gap, and by 0.03 or less in four others.", "barrier_eV": 3.1, "each_run_with_its_scf": ["39.7 minutes on 32 vCPUs, with 33 GiB", "43.9 minutes on 32 vCPUs, with 33 GiB"]}, {"method": "RPA+ on HSE06's orbitals", "program": "dft", "how": "HSE06's value, plus the change from HSE06 to exact exchange with random-phase correlation and a local short-range correction, evaluated once on HSE06's orbitals. That is for the whole cell of 96 sites at 500 eV, without the cores' correlation, at the one k-point (½, ½, 0).", "known_error": "It missed 5 measured barriers in oxides by 0.47 eV on average (at worst 1.16 too low). Other k-points moved its change by up to 0.05 eV in five hops in Si and Ge.", "barrier_eV": 3.15, "each_run_with_its_scf": ["33.2 minutes on 60 vCPUs, with 47 GiB", "64.4 minutes on 60 vCPUs, with 48 GiB"]}, {"method": "CCSD(T) embedded in RPA+", "program": "dft", "how": "The value in RPA+ on HSE06's orbitals, plus the change when coupled cluster with singles, doubles and perturbative triples replaces it for a region around the defect, in the same cell and at the same k-point. It keeps about 8 to 11 virtual natural orbitals for each occupied one, with an MP2 correction for more. The rest of the crystal stays in RPA+.", "known_error": "It missed 5 measured barriers in oxides by 0.46 eV on average (at worst 1.13 too low). A larger region or more virtual orbitals moved it by up to 0.03 eV in five simple closed-shell hops.", "why_null": "It wasn't run, since a region of whole shells, with all the nearest neighbours of the atoms that change, would have over about 33 occupied orbitals, the limit that was set for these machines' memory.", "barrier_eV": null}], "structures": {"about": "r²SCAN's places in the smaller cell, in Å, of the atoms near the change, at the minimum and then at the saddle, where like atoms are paired by nearness. The saddle needn't lie beside the minimum, so the arrows needn't show a single hop, and an atom's periodic image may be nearer to the guest than the place that is shown.", "unit_cell_ang": [[5.154, 0.0, 0.0], [0.0, 5.226, 0.0], [-0.872, 0.0, 5.259]], "supercell_ang": [[-1.744, 0.0, 10.518], [9.436, 0.0, 5.259], [-0.872, 10.451, 5.259]], "atoms": ["Fe 0.00 0.00 0.00 → 1.25 0.26 0.94", "Zr 3.49 0.21 1.51 → 4.24 -0.02 0.73", "O -0.05 0.78 -1.63 → -0.04 0.95 -1.95", "O 0.05 -0.78 1.63 → 0.04 -0.84 1.78", "O -0.46 1.60 0.79 → -0.27 1.47 0.72", "O 0.46 -1.60 -0.79 → 0.45 -1.65 -0.79", "O 2.33 1.24 -0.14 → 2.29 1.29 -0.19", "O 1.90 1.35 2.48 → 1.74 1.32 2.48", "O 5.23 -0.85 1.80 → 5.19 -1.09 2.02", "O 4.64 1.76 0.84 → 4.63 1.90 0.81", "O 2.85 -1.29 0.05 → 2.58 -1.09 0.21", "O 5.67 -1.80 -0.82 → 5.35 -1.40 -0.49", "O 4.20 0.85 3.46 → 4.29 0.94 3.38", "O 2.32 -1.36 2.69 → 2.18 -1.46 2.82", "O 5.02 0.79 -1.78 → 4.98 0.82 -1.62", "Zr 1.97 -0.23 -1.69 → 1.61 -0.24 -1.76", "Zr -1.97 0.23 1.69 → -1.79 0.22 1.56", "O -2.33 -1.24 0.14 → -2.37 -1.25 0.14", "Zr 1.29 2.86 1.11 → 1.31 2.95 1.12", "Zr 1.32 -2.50 1.10 → 1.23 -2.53 1.15", "Zr 0.81 -0.17 3.73 → 0.80 -0.23 3.83", "Zr -1.32 2.50 -1.10 → -1.22 2.40 -1.14", "O -2.85 1.29 -0.05 → -2.74 1.32 -0.06", "Zr 3.94 2.41 -1.11 → 3.92 2.53 -1.17"]}, "run_times": ["r²SCAN single point, in the DFT code, 2 runs (97 atoms): 19 to 27 s each on 16 vCPUs (AMD EPYC).", "HSE06 single point, in the DFT code, 2 runs (97 atoms): 169 to 234 s each on 16 vCPUs (AMD EPYC).", "RPA+ single point on r²SCAN's orbitals, in the DFT code, 2 runs (97 atoms): 2,384 to 2,637 s each on 32 vCPUs (AMD EPYC).", "RPA+ single point on HSE06's orbitals, in the DFT code, 2 runs (97 atoms): 1,995 to 3,865 s each on 60 vCPUs (AMD EPYC, Intel Xeon)."]}